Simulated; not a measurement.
{"fragment": "cyclo[CCCH2CHCCHCH2CH]", "formula": "C8H7", "face": "Pt(111)", "about": "Part of a network of reactions for the thermal atomic layer deposition of Pt on itself. The slab was cut from the crystal at rev-vdW-DF2's lattice (a = 3.954 Å), and is 6.8 Å thick, with its lowest 50% of atoms held. In rev-vdW-DF2's tests of this slab with Cl, CO and an adatom, a finer k-mesh than the energies' moved an energy of adsorption by up to 0.02 eV (1.5%), a wider cell (where the site was the same) by 0.03 eV (1.7%), and more held layers by 0.04 eV (2.7%), where the percentages are of those energies' mean size.", "method": "Plane-wave PAW DFT. rev-vdW-DF2 made the structures and vibrations, from starts that learned potentials proposed, and r²SCAN+rVV10, optB88-vdW and RPBE are single points on those structures. optB88-vdW is close kin to rev-vdW-DF2, so their agreement shows little, and RPBE has no dispersion, so it binds large fragments too weakly. A star marks what is adsorbed. Each fragment is alone in its cell on a clean face, where a film that grows is crowded and rough. Energies are electronic, with no zero-point energy unless they say so. The slab is Pt76, with its lowest 38 atoms held, in a cell of 1.29 nm² by 22.5 Å, with a dipole correction. Its k-mesh is 2×2 shifted for structures and 3×3 shifted for energies, which are extrapolated from a Gaussian smearing of 0.2 eV. Each energy had a search for lower electronic states. rev-vdW-DF2's also tested for a magnet, and the other methods have spin only where it found one. Free molecules and solids were relaxed in rev-vdW-DF2 too, in cells and meshes of their own, and each method has one cutoff for them and the slab. Atoms count as bonded within 1.22 times the sum of their covalent radii plus 0.1 Å, and hollows of different stacking aren't told apart. Wavenumbers are with the slab held still, so by the reduced mass the stretch of a bond to one of its atoms is too low, by up to about half where that atom is much the lighter.", "search": "The learned potential PET-MAD relaxed 112 starts, which were made by docking it at random sites. It then tried 96 changes to the lowest. Another learned potential relaxed 144 more starts. DFT relaxed 2 of the proposed structures.", "known_errors": ["Against 9 binding energies of H, O and small molecules on Ru, Rh and Ir, derived from measurements, the mean absolute error was 0.33 eV (29% of the mean size) in rev-vdW-DF2, 0.49 (43%) in r²SCAN+rVV10, 0.33 (29%) in optB88-vdW and 0.29 (25%) in RPBE. In rev-vdW-DF2, all of them were too strong. RPBE's error is mostly that of NH₃ and two alkanes, which it binds too weakly or not at all. In rev-vdW-DF2, 7 differences between them of over 0.2 eV (0.61 on average) were 25% off, and 100% had the right sign. So rev-vdW-DF2 missed our pass mark (0.2 eV and 25%, with differences under 50% off and 85% right in sign). Trends between faces are barely tested. No measured case had a halogen, a precursor or a large ligand, or was on Mo or a compound.", "A random 75 early fragments were searched again, about three times as hard and from another seed. In rev-vdW-DF2 that found a state over 0.1 eV lower (3% of a mean formation energy) in 6 of them, by at most 0.8 eV. The larger ones among them had had about 50 to 65 starts on PET-MAD, where later ones have 112."], "first_starts_that_became_something_else_on_PET-MAD": {"cyclo[CCCH2CHCCCH2CH]* + H*": 3, "cyclo[CCCCH2CHCCHCH2]* + H*": 1, "[C]1[CH2][CH][C]2[CH][CH2][CH][C]12*": 1, "[C]1[C][CH2][CH]2[C][CH]2[CH2][CH]1*": 1}, "formation_energy_eV": {"reaction": "8 CH4(g) → cyclo[CCCH2CHCCHCH2CH]* + 12.5 H2(g)", "rev-vdW-DF2": 7.86, "r²SCAN+rVV10": 8.52, "optB88-vdW": 8.1, "RPBE": 11.01, "range": "3.15 eV, 36% of their mean size (0.66 eV without RPBE)", "signs": "agree"}, "in_rev-vdW-DF2": {"bonded": "C to 2 Pt (×3); C to 1 Pt (×3)", "bonds_to_the_slab_Å": {"C1–Pt(s)": [2.01, 2.27], "C2–Pt(s)": [2.02, 2.21], "C6–Pt(s)": [2.15], "C8–Pt(s)": [2.0, 2.13], "C9–Pt(s)": [2.13], "C14–Pt(s)": [2.14]}, "own_bonds_Å": {"C1–C2": 1.41, "C2–C3": 1.52, "C3–C6": 1.53, "C6–C8": 1.5, "C8–C9": 1.49, "C9–C11": 1.53, "C1–C14": 1.47, "C11–C14": 1.53}, "bader_charge_e": -0.11, "bader_charges_e": {"C1": -0.16, "C2": -0.12, "C3": 0.06, "C6": -0.02, "C8": -0.14, "C9": -0.03, "C11": 0.05, "C14": -0.02}, "work_function_eV": {"clean": 5.95, "with_it": 4.78}, "d_band_centre_of_the_bonded_atoms_when_clean_eV": -2.18, "largest_move_of_a_slab_atom_Å": 0.25, "wavenumbers_cm-1": "205 227 239 289 312 337 370 394 415 439 460 506 593 647 678 714 797 817 856 863 888 924 937 954 979 994 1065 1103 1123 1168 1177 1185 1262 1270 1308 1346 1395 1422 2853 2904 2942 2968 2977 2987 3003", "poses_and_their_eV_above_it_on_the_structures_mesh": [["C to 2 Pt (×3); C to 1 Pt (×3)", 0.0], ["C to 2 Pt (×3); C to 1 Pt (×2)", 0.92]], "structure_Å": "C1 0.00 0.00 1.50; C2 -1.19 -0.75 1.61; C3 -1.52 -1.78 2.68; H4 -2.59 -1.75 2.92; H5 -0.96 -1.59 3.61; C6 -1.14 -3.13 2.07; H7 -1.37 -4.01 2.69; C8 0.25 -3.12 1.50; C9 1.59 -2.73 2.03; H10 2.05 -3.56 2.60; C11 1.77 -1.40 2.78; H12 1.22 -1.46 3.74; H13 2.83 -1.31 3.04; C14 1.36 -0.12 2.05; H15 1.68 0.78 2.59; Pt(s) -0.03 -1.67 -0.03; Pt(s) -0.28 1.34 0.03; Pt(s) -2.54 -0.38 0.15; Pt(s) -2.21 -3.36 0.22; Pt(s) 0.38 -4.49 0.04; Pt(s) 2.63 -2.72 0.17; Pt(s) 2.31 0.09 0.14"}, "run_times": ["a search for a fragment's poses with the learned potential PET-MAD (91 atoms): 453 s on 16 vCPUs (AMD EPYC).", "relaxations with a learned potential, and not DFT (91 atoms): 21 s on one shared H100.", "rev-vdW-DF2 relaxation of a slab, 3 runs (76 to 91 atoms): 85 to 142 s each on 16 vCPUs (AMD EPYC, Intel Xeon).", "rev-vdW-DF2 single point on a slab, with a search for lower electronic states, 3 runs (76 to 91 atoms): 46 to 492 s each on 16 vCPUs (AMD EPYC, Intel Xeon).", "r²SCAN+rVV10 single point on a slab, with a search for lower electronic states, 2 runs (76 to 91 atoms): 208 to 250 s each on 16 vCPUs (AMD EPYC, Intel Xeon).", "optB88-vdW single point on a slab, with a search for lower electronic states, 2 runs (76 to 91 atoms): 71 to 95 s each on 16 vCPUs (AMD EPYC).", "RPBE single point on a slab, with a search for lower electronic states, 2 runs (76 to 91 atoms): 78 to 141 s each on 16 vCPUs (AMD EPYC, Intel Xeon).", "rev-vdW-DF2 force constants of an adsorbate by finite differences in the DFT code, 3 runs (91 atoms): 749 to 2,178 s each on 16 vCPUs (AMD EPYC, Intel Xeon)."]}